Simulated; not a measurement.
{"formula": "LuCl3", "space_group": "C2/m", "property": "spin–orbit splittings at the band edges", "method": {"name": "r²SCAN with spin–orbit coupling", "program": "dft", "known_error": "In our tests on 11 semiconductors with no atom heavier than tellurium, r²SCAN's split-off energies were typically 5% under the measured ones (in Carrier and Wei, arXiv:cond-mat/0403409), while its gaps are usually too narrow, and its spin splittings have had only one test against measurement (Sakano et al., arXiv:1205.3005)."}, "notes": ["The bands, and so the gap, were made self-consistent with spin–orbit coupling, with no atom moved.", "The crystal has an inversion, which with time reversal keeps every level twofold, so no band's spins are split.", "Coordinates of k are in the reciprocal axes of the conventional cell.", "The remaining notes are on the crystal's structure and ground state.", "The gap of a halide in r²SCAN+rVV10 is typically 25 to 35% too narrow, by our tests."], "values": {"r²SCAN_gap_without_the_coupling_eV": 5.22, "r²SCAN_gap_with_the_coupling_eV": 5.19, "valence_top_at": "Γ", "conduction_bottom_at": "zone-boundary point k = (0, 1, 0)", "valence_spin_splitting_meV": 0, "valence_spin_splitting_coefficient_α_eV_Å": 0, "conduction_spin_splitting_meV": 0, "conduction_spin_splitting_coefficient_α_eV_Å": 0}, "structure": {"cell": {"a": 6.645, "b": 11.477, "c": 6.317, "beta": 110.34}, "sites": [["Lu", "4g", 0, 0.1664, 0], ["Cl", "4i", 0.2217, 0, 0.2489], ["Cl", "8j", 0.2422, 0.1775, 0.7571]], "relaxed_in": "r²SCAN+rVV10", "starting_structure": "a calculated one from the Alexandria database"}, "ground_state": {"method": "r²SCAN+rVV10", "program": "dft", "energy_above_hull_meV_per_atom": 0, "magnetic_order": "none"}, "notes_on_the_results": {"notes": ["Without the coupling, neither edge is a threefold level that lies clear of the other bands, so no split-off energy is given."]}, "run_times": {"this_property": ["r²SCAN single point, 2 runs (8 atoms): 8 s (36 k-points) and 22 s (192 k-points) on 4 vCPUs (Intel Xeon).", "r²SCAN single point with band energies, 3 runs (8 atoms, 36 k-points): from 12 s (bands at 19 k-points) to 27 s (bands at 118 k-points) on 4 vCPUs (Intel Xeon), summing to 54 s.", "r²SCAN+SOC single point with band energies (8 atoms, 36 k-points, with a search for the band edges over many further k-points): 10 s on 16 vCPUs (Intel Xeon).", "Together these used 8.3 vCPU-minutes."]}}